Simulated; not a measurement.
{"formula": "La6Co2In", "space_group": "Immm", "property": "magnetic ground state among collinear orders", "method": {"name": "r²SCAN", "program": "dft", "known_error": "On metals of V to Ni other than oxides and halides in our tests, it told rightly whether a magnet has a net moment or is an antiferromagnet in 82 of 96, made strong magnets' net moments 14% too large on average, and gave moments to 13 of 22 that have no magnetic order. Its competing phases and elements may have used any of our builds. Put on one zero, their energies agreed within 0.13 meV per atom in nine of ten, but about one magnetic run in fifty ended in another state."}, "notes": ["r²SCAN puts the magnetic metals Cr, Fe and Co too low in energy beside many of their compounds, so one that has been made can seem unstable, most of all where that element is among its competing phases."], "values": {"magnetic_order": "none", "kind_of_order_is_decided_in_this_method": true, "net_moment_μB_per_formula_unit": 0.0}, "structure": {"cell": {"a": 9.43, "b": 10.497, "c": 10.605}, "sites": [["La", "8l", 0, 0.2937, 0.2221], ["La", "8m", 0.1845, 0, 0.1681], ["La", "8n", 0.3025, 0.3282, 0], ["Co", "4g", 0, 0.2238, 0], ["Co", "4i", 0, 0, 0.3485], ["In", "2b", 0, 0.5, 0.5], ["In", "2d", 0.5, 0, 0.5]], "relaxed_in": "r²SCAN", "starting_structure": "a calculated one from the Alexandria database"}, "ground_state": {"method": "r²SCAN", "program": "dft", "energy_above_hull_meV_per_atom": 43}, "notes_on_the_results": {"notes": ["No lower state came from starting with parallel or opposed spins. The first, coarse run had moments, which died in the relaxation."]}}